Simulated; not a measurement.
{"formula": "Ti3Ru4Ge", "space_group": "Pmmm", "property": "electric field gradients and quadrupole couplings", "method": {"name": "r²SCAN", "program": "dft", "known_error": "In our tests on 74 crystals, 83 quadrupole couplings of various elements lay typically 10% from the measured ones, and within 25% four times in five, though small ones can be far off."}, "notes": ["The gradients are for atoms at rest. Vzz is the tensor's principal value of largest size. A coupling is the size of eQVzz/h, for the isotope's tabulated quadrupole moment Q (Stone, IAEA, INDC(NDS)-0833, 2021). A site's number counts its element's sites in the structure's order."], "caution": "Some of these results are doubtful; see the notes after them.", "values": {"sites": {"Ti1": {"Vzz_1e21_V_per_m2": -0.54, "asymmetry": 0.78, "Vzz_axis": "along c", "isotope": "49Ti", "quadrupole_coupling_size_MHz": 3.22, "highest_NQR_line_MHz": 0.646}, "Ti2": {"Vzz_1e21_V_per_m2": -1.4, "asymmetry": 0.07, "Vzz_axis": "along a", "isotope": "49Ti", "quadrupole_coupling_size_MHz": 8.39, "highest_NQR_line_MHz": 1.8}, "Ru1": {"Vzz_1e21_V_per_m2": -0.78, "asymmetry": 0.31, "isotope": "101Ru", "quadrupole_coupling_size_MHz": 8.72, "highest_NQR_line_MHz": 2.57}, "Ru2": {"Vzz_1e21_V_per_m2": 4.25, "asymmetry": 0.56, "isotope": "101Ru", "quadrupole_coupling_size_MHz": 47.3, "highest_NQR_line_MHz": 13.4}, "Ru3": {"Vzz_1e21_V_per_m2": 2.27, "asymmetry": 0.74, "isotope": "101Ru", "quadrupole_coupling_size_MHz": 25.3, "highest_NQR_line_MHz": 6.99}, "Ge": {"Vzz_1e21_V_per_m2": 5.74, "asymmetry": 0.07, "isotope": "73Ge", "quadrupole_coupling_size_MHz": 27.2, "highest_NQR_line_MHz": 4.53}}}, "structure": {"cell": {"a": 3.072, "b": 4.281, "c": 8.603}, "sites": [["Ti", "1a", 0, 0, 0], ["Ti", "2r", 0, 0.5, 0.2546], ["Ru", "1f", 0.5, 0.5, 0], ["Ru", "1h", 0.5, 0.5, 0.5], ["Ru", "2s", 0.5, 0, 0.2517], ["Ge", "1c", 0, 0, 0.5]], "relaxed_in": "r²SCAN", "starting_structure": "a calculated one from the Alexandria database"}, "ground_state": {"method": "r²SCAN", "program": "dft", "energy_above_hull_meV_per_atom": 47, "magnetic_order": "none"}, "notes_on_the_results": {"notes": ["At Ru1, Ru2, Ru3 and Ge, a coarser mesh of k-points may change the gradient by up to a quarter, or by 0.04 × 10²¹ V/m² where it is small."]}, "run_times": {"this_property": ["r²SCAN single point with electric field gradients, 2 runs (8 atoms): 14 s (1,650 k-points) and 20 s (3,458 k-points) on 16 vCPUs (AMD EPYC)."]}}